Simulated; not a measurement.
{"formula": "Mg3V2O8", "space_group": "R-3m", "property": "point defect", "of": {"defect": "Si on V's site"}, "method": {"name": "HSE06 supercell at one k-point, with the atoms held where r²SCAN left them after a search in PBEsol, and corrected for its size", "program": "VASP 6.6.1, with our DFT code for the band gap and the permittivities, and pydefect 0.10.1 for the correction"}, "notes": ["Charges from +1 to −1 were calculated, in a supercell of 78 atoms whose images lie 9.8 Å apart. There, at one mean-value k-point, away from Γ, VASP relaxed ten defect structures with PBEsol, and then, with r²SCAN, the best at each charge that the defect held. A relaxation stops, often at its first step in the second functional, once it is predicted to gain under 4 meV more in the first or 8 meV in the second, and that gain is counted. One that runs out of steps may have up to 50 meV left. The size correction (after Kumagai and Oba) uses a static permittivity of 8.4 to 9.3 by axis.", "Each charge's spin was chosen at a k-point that splits degenerate levels, and in PBEsol unless another came close there, so a higher one may be the true one. Only the nearest neighbours are listed, so longer bonds may be left out.", "In such a compound of V, HSE06's gap may be too wide as well as too narrow, and the levels' depths err with it.", "The remaining notes are on the crystal's structure and ground state.", "In our tests on thirteen oxides of pentavalent V, the gap in r²SCAN was from 13% narrower than the measured one to 30% wider, and more often wider."], "caution": "Some of these results are doubtful; see the notes after them.", "structure": {"cell": {"a": 5.992, "c": 13.728}, "sites": [["Mg", "9d", 0.5, 0, 0.5], ["V", "6c", 0, 0, 0.3759], ["O", "6c", 0, 0, 0.2445], ["O", "18h", 0.154, 0.846, 0.5824]], "relaxed_in": "r²SCAN", "starting_structure": "a calculated one from the Materials Project"}, "values": {"host_band_gap_eV": 4.98, "stable_charges": null, "transition_levels": [{"charges": "+1/0", "above_valence_band_eV": null, "below_conduction_band_eV": null}, {"charges": "0/-1", "above_valence_band_eV": 1.07, "below_conduction_band_eV": 3.91}]}, "ground_state": {"method": "r²SCAN", "program": "our DFT code", "energy_above_hull_meV_per_atom": 19, "magnetic_order": "none"}, "notes_on_the_results": {"notes": ["VASP then ran HSE06 on three of the defect's structures and on the perfect cell, with the atoms held. Those are the states that were stable in r²SCAN or might become so, and the hybrid hasn't tested any other charge. The valence-band top is the perfect cell's highest level, moved by r²SCAN's step from its k-point to the true top, and the gap of 5.0 eV is HSE06's by our DFT code.", "The study in r²SCAN has these doubts. At a charge of +1, but for the move of the valence-band top to HSE06's, holes are bound hardly more deeply than in the perfect crystal, if at all, and may lie on the host. So that charge isn't counted. Whether a charge more positive than 0 is stable isn't known, since that turns on an energy that this method can't give. The hybrid ran only on its structures, so a level beside a charge of +1 isn't settled here either.", "As the Fermi level rises through the gap, the defect's charge seems to go from +1 to 0, then −1. (+1/0) isn't settled, and came out 0.70 eV above the valence-band top and 4.27 eV below the conduction-band bottom. (0/−1) lies 1.07 eV above the valence-band top and 3.91 eV below the conduction-band bottom.", "Counting from the valence-band top, the study from r²SCAN's energies, in the same gap, has (+1/0) at 0.76 eV; (0/−1) at 1.38 eV. Not all of that study's levels are settled.", "At a charge of −1, it has 4 O at 1.65 to 1.72 Å, where V had 4 O at 1.70 to 1.80 Å. At a charge of 0, with one unpaired electron and 47% of the atoms' spin on one O, it has 4 O at 1.65 Å, where V had 4 O at 1.70 to 1.80 Å. At a charge of +1, with two unpaired electrons and 79% of the atoms' spin on three O, it has 4 O at 1.61 to 1.67 Å, where V had 4 O at 1.70 to 1.80 Å.", "At a charge of 0, HSE06 leaves a force of 1.9 eV/Å, net of any in the perfect cell, on an atom, so that state might gain up to some tenths of an eV by relaxing.", "The remaining notes are on the crystal's structure and ground state.", "The crystal lies 19 meV per atom above another structure of this formula, one from the Materials Project in space group Cmce."], "on_the_method": {"known_error": "Only two deep acceptors' levels were checked, which were 0.06 and 0.13 eV deeper than measured."}}, "run_times": {"this_property": ["Our DFT code, r²SCAN single point (13 atoms, 4×4×4 k-mesh): 5 s on 4 vCPUs (AMD EPYC).", "Our DFT code, HSE06 single point with band energies (13 atoms, 50 k-points, bands at 4 k-points): 32 s on 16 vCPUs (AMD EPYC).", "Our DFT code, r²SCAN single point with band energies (13 atoms, 5×5×5 k-mesh, bands at 4 k-points): 6 s on 4 vCPUs (AMD EPYC).", "Our DFT code, r²SCAN DFPT Γ-point phonons, permittivity and Born charges with their ground state (13 atoms, 4×4×4 k-mesh, further k-points of its own for the field's response): 18 s on 16 vCPUs (AMD EPYC).", "pydefect, finite-size charge corrections, 12 runs: 2 to 3 s each on 4 vCPUs, summing to 29 s.", "Its runs, timed or not, include those on the perfect crystal, and the semilocal search for the defect's structures."]}}